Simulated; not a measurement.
{"formula": "Hf2ZrSn", "space_group": "Cmcm", "property": "relaxed structure and formation energy", "method": {"name": "r²SCAN", "program": "dft", "known_error": "On alloys and other crystals with few anions or none in our tests, it missed measured formation enthalpies by 0.05 eV per atom and volumes by 1.5% on average. Its competing phases and elements may have used any of our builds. Put on one zero, their energies agreed within 0.13 meV per atom in nine of ten, but about one magnetic run in fifty ended in another state."}, "notes": ["A learned potential took the relaxation's first steps, and DFT finished it. No distortion of lower symmetry was looked for, except any that an order of spins or orbitals brings, so the crystal may be unstable against one.", "The values with spin–orbit coupling rest on a further run, with no atom moved. All the others leave it out.", "The hull is built from a list of measured and predicted phases of these elements, in the same method. Most of those were relaxed by a learned potential and then loosely by DFT, which in a few left the potential's cell as it was.", "In our tests the cohesive energies of 22 transition metals missed by 0.4 eV per atom on average, and a compound carries its elements' errors in proportion.", "The states at the Fermi level are averaged over about 0.1 eV.", "A label such as Hf1 counts that element's sites, in the structure's order.", "The formation energy is relative to hcp Hf, ω-Zr (lower in r²SCAN than its usual form) and grey Sn.", "Our list of phases has no other structure of this formula, so none was compared.", "r²SCAN puts grey tin, the reference for Sn, about 0.1 eV per atom too far below white tin, the metal (against the real difference in Mehl et al., arXiv:2010.07168). So a metal's formation energy can be about 0.1 eV too high for each Sn atom, as our fit to measured intermetallics also finds, with a wide scatter. That changes its energy above the hull only where elemental Sn is a competing phase."], "structure": {"cell": {"a": 4.213, "b": 20.634, "c": 4.2}, "sites": [["Hf", "4c", 0, 0.0535, 0.25], ["Hf", "4c", 0, 0.4445, 0.25], ["Zr", "4c", 0, 0.6937, 0.25], ["Sn", "4c", 0, 0.836, 0.25]], "relaxed_in": "r²SCAN", "before_relaxation": {"source": "a calculated one from the Alexandria database", "space_group": "Cmcm", "cell": {"a": 4.219, "b": 20.715, "c": 4.208}, "sites": [["Hf", "4c", 0, 0.0538, 0.25], ["Hf", "4c", 0, 0.4449, 0.25], ["Zr", "4c", 0, 0.694, 0.25], ["Sn", "4c", 0, 0.836, 0.25]]}}, "values": {"formation_energy_eV_per_atom": -0.367, "energy_above_hull_meV_per_atom": 8, "cohesive_energy_eV_per_atom": 5.79, "band_gap_eV": 0.0, "states_at_fermi_level_per_eV_per_atom": 0.5, "unenhanced_sommerfeld_coefficient_mJ_per_K2_per_mol_of_atoms": 1.17, "density_g_per_cm3": 10.31, "volume_Å3_per_atom": 22.82, "magnetic_order": "none", "formation_energy_with_spin_orbit_eV_per_atom": -0.367, "band_gap_with_spin_orbit_eV": 0.0, "states_at_fermi_level_with_spin_orbit_per_eV_per_atom": 0.5, "dimensions_of_bonding": 3, "is_polar": false, "nearest_neighbours_Å": {"Zr–Sn": 2.94, "Hf–Hf": 2.97}, "neighbours": {"Hf1": "8 Hf (4 at 2.97, 2 at 3.05 and 2 at 3.08 Å), 2 Sn at 3.10 Å and 2 Zr at 3.58 Å [cuboctahedron]", "Hf2": "8 Hf (4 at 2.97, 2 at 3.08 and 2 at 3.11 Å), 2 Sn at 3.08 Å and 2 Zr at 3.54 Å [cuboctahedron]", "Zr": "5 Sn (1 at 2.94 and 4 at 3.04 Å), 4 Hf (2 at 3.54 and 2 at 3.58 Å) and 4 Zr at 3.77 Å", "Sn": "5 Zr (1 at 2.94 and 4 at 3.04 Å) and 4 Hf (2 at 3.08 and 2 at 3.10 Å)"}, "lowest_mixture_of_other_formulas": [{"formula": "Hf5Zr5Sn6", "space_group": "Amm2", "share_of_atoms": 0.533, "formation_energy_eV_per_atom": -0.545, "structure_is_from": "Alexandria"}, {"formula": "Hf", "share_of_atoms": 0.333}, {"formula": "Zr5Sn3", "space_group": "P6_3/mcm", "share_of_atoms": 0.133, "formation_energy_eV_per_atom": -0.633, "structure_is_from": "the Materials Project"}], "energy_above_that_mixture_meV_per_atom": 8}, "notes_on_the_results": {"notes": ["No lower state came from starting with parallel or opposed spins."]}, "run_times": {"relaxation_and_ground_state": ["The learned potential PET-MAD, first guess at the structure, which DFT may not use (8 atoms): 13 s on 4 vCPUs (AMD EPYC).", "r²SCAN single point, 10 runs (8 atoms): from 12 s (196 k-points, light settings) to 27 s (243 k-points, spin-polarised, light settings) on 4 vCPUs (AMD EPYC), summing to 3.0 min.", "r²SCAN single point, 4 runs (16 atoms, spin-polarised, light settings): from 19 s (100 k-points) to 33 s (135 k-points) on 16 vCPUs (AMD EPYC), summing to 99 s.", "r²SCAN relaxation (8 atoms, 243 k-points, 6 steps): 14 s on 16 vCPUs (AMD EPYC).", "r²SCAN single point with band energies (8 atoms, 240 k-points, bands at 212 k-points): 18 s on 16 vCPUs (AMD EPYC).", "r²SCAN single point with density of states (8 atoms, 100 k-points, 800-point k-mesh for the density of states): 25 s on 4 vCPUs (AMD EPYC).", "r²SCAN+SOC single point with density of states (8 atoms, 100 k-points, 800-point k-mesh for the density of states): 33 s on 16 vCPUs (AMD EPYC).", "Together these used 58 vCPU-minutes."]}}